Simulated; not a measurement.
{"formula": "Y5Al2", "space_group": "Ibam", "property": "magnetic ground state among collinear orders", "method": {"name": "r²SCAN", "program": "dft", "known_error": "On metals with no moment on V to Ni or in an f shell in our tests, it told rightly whether a magnet has a net moment or is an antiferromagnet in 4 of 7, gave moments to 7 of 18 that have no magnetic order, and made weak magnets' moments several times too large. Its competing phases and elements may have used any of our builds. Put on one zero, their energies agreed within 0.13 meV per atom in nine of ten, but about one magnetic run in fifty ended in another state."}, "notes": ["The moments are spins alone, and a site's is that within a sphere whose radius is about 0.4 of its atom's shortest bond.", "A label such as Y1 counts that element's sites, in the structure's order."], "caution": "Some of these results are doubtful; see the notes after them.", "values": {"magnetic_order": "antiferromagnetic", "kind_of_order_is_decided_in_this_method": true, "net_moment_μB_per_formula_unit": 0.0, "site_moments_μB": {"Y1": [0.35, -0.35], "Y2": [0.19, -0.19], "Y3": [0.13, -0.13]}, "list_of_orders": [{"order": "the ground state's order (spins opposed in all of the Y2–Y2 pairs at 4.01 Å)", "energy_meV_per_magnetic_atom": -3.7}, {"order": "parallel spins", "energy_meV_per_magnetic_atom": 0}, {"order": "parallel spins on Y2 with Y1 opposed (0.2 μB on only 2/5 of the Y)", "energy_meV_per_magnetic_atom": 4.5}]}, "structure": {"cell": {"a": 7.95, "b": 14.982, "c": 6.611}, "sites": [["Y", "4a", 0, 0, 0.25], ["Y", "8g", 0, 0.2326, 0.25], ["Y", "8j", 0.1547, 0.4153, 0], ["Al", "8j", 0.2287, 0.6253, 0]], "relaxed_in": "r²SCAN", "starting_structure": "a calculated one from the Alexandria database"}, "ground_state": {"method": "r²SCAN", "program": "dft", "energy_above_hull_meV_per_atom": 69}, "notes_on_the_results": {"notes": ["By their coarse meshes of k-points, the list's energies can be several meV off.", "Spins are parallel out to 3.48 Å, and opposed in all of the Y2–Y2 pairs at 4.01 Å and in none of the Y1–Y2 pairs at 4.80 Å. The spins form alternating (100) layers, 4.0 Å apart. DFT often gives a metal weak moments that the real one lacks, so this one's may not be real.", "This is the lowest state found from 18 collinear starts. The list's distances and energies, per magnetic atom, are from rougher runs with fewer k-points, on the structure relaxed from parallel spins. With the two compared states relaxed and with the full k-points, this state lies 5.6 meV per magnetic atom below parallel spins. The list leaves out the state without moments, which lies at +17.3. The atoms that count as magnetic here are 3/5 of the Y."]}}